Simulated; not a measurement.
{"formula": "GaTeI7", "space_group": "Pc", "property": "effective masses", "method": {"name": "r²SCAN+rVV10 without spin–orbit coupling or phonons, as the bare bands' conductivity masses, averaged over each edge's carriers at 300 K", "program": "The DFT code and BoltzTraP2 26.3.1", "known_error": "We have no test on crystals of molecules, whose masses depend strongly on the functional, and whose real carriers often hop as small polarons."}, "notes": ["A carrier's mass is the harmonic mean over directions.", "The distance to the next band is the least at one k-point, among the states within 0.1 eV of the edge.", "Spin–orbit coupling on its heavy atoms can change the masses markedly.", "Values are capped at 50 mₑ. A heavier mass is only rough, and the interpolation's noise can make it far too light.", "Coordinates of k are in the reciprocal axes of the conventional cell.", "The remaining notes are on the crystal's structure and ground state.", "With spin–orbit coupling a gap in r²SCAN+rVV10 is usually too narrow, so it needn't be nearer the real one than the gap without."], "caution": "Some of these results are doubtful; see the notes after them.", "structure": {"cell": {"a": 7.197, "b": 7.12, "c": 16.123, "beta": 102.52}, "sites": [["Ga", "2a", 0, 0.0148, 0], ["Te", "2a", 0.2767, 0.4211, 0.1536], ["I", "2a", 0.1404, 0.363, 0.7675], ["I", "2a", 0.3381, 0.1286, 0.9986], ["I", "2a", 0.4902, 0.1767, 0.2694], ["I", "2a", 0.572, 0.3595, 0.6276], ["I", "2a", 0.7713, 0.1725, 0.8748], ["I", "2a", 0.9076, 0.1272, 0.1377], ["I", "2a", 0.9722, 0.3402, 0.4826]], "relaxed_in": "r²SCAN+rVV10", "starting_structure": "a calculated one from the Materials Project"}, "values": {"electron_mass_mₑ": 1.2, "electron_masses_by_direction_mₑ": {"along b": 0.74, "along a": 0.89, "normal to the ab plane": "over 50"}, "electron_density_of_states_mass_mₑ": 5.1, "effective_density_of_conduction_states_at_300_K_per_cm3": 2.9e+20, "conduction_bottom_at": "near k = (0.17, 0.33, 0.17)", "distance_to_the_next_conduction_band_eV": 0.0, "hole_mass_mₑ": 1.9, "hole_masses_by_direction_mₑ": {"at 28° from the normal to the bc plane": 1.1, "along b": 2.4, "at 6° from [10−1]": 4.8}, "hole_density_of_states_mass_mₑ": 2.4, "effective_density_of_valence_states_at_300_K_per_cm3": 9.5e+19, "valence_top_at": "Γ", "distance_to_the_next_valence_band_eV": 0.0}, "ground_state": {"method": "r²SCAN+rVV10", "program": "dft", "energy_above_hull_meV_per_atom": 4, "magnetic_order": "none"}, "notes_on_the_results": {"notes": ["Electrons, whose edge lies at a point near k = (0.17, 0.33, 0.17): 0.74 mₑ along b, 0.89 along a and 67 normal to the ab plane, with a harmonic mean of 1.20. Their density-of-states mass, with all bands and valleys, is 5.08 mₑ. At the edge's own wavevector, the next band lies 0.29 eV higher. Among the states within 0.1 eV of the edge, that vertical distance falls to zero.", "With spin–orbit coupling the valence top is at a point near k = (0.06, 0.06, −0.19), so the holes' masses may differ from these.", "The remaining notes are on the crystal's structure and ground state.", "The ground state's band edges weren't searched for again with spin–orbit coupling, so its gap with that may be too wide.", "In our tests on crystals of molecules, so narrow a gap in r²SCAN+rVV10 was typically 25 to 40% narrower than HSE06's, which may itself be too narrow."]}, "run_times": {"this_property": ["r²SCAN+rVV10 single point with band energies, 6 runs (18 atoms, 18 k-points): from 24 s (bands at 26 k-points) to 5.0 min (bands at 260 k-points) on 16 vCPUs, summing to 17 min.", "r²SCAN+rVV10 single point with band energies (18 atoms, 18 k-points, bands at 1 k-point): 40 s on 4 vCPUs (Intel Xeon).", "BoltzTraP2, band interpolation and Boltzmann transport (18 atoms, 13 bands, 698 irreducible k-points): 18 s on 4 vCPUs (AMD EPYC).", "Together these used 4.6 vCPU-hours."]}}